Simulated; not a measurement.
{"formula": "YZnGa2Al", "space_group": "I-4m2", "property": "Bader charges", "method": {"name": "r²SCAN, with Bader's analysis of the density", "program": "our DFT code", "known_error": "In our tests on over 100 crystals, our DFT code's and VASP's mean charges of an element differed by 0.01 e in the median, and by about 0.3 e at most, in perchlorates, where our DFT code's match a calculation with all the electrons."}, "notes": ["A Bader charge is not an oxidation state: in a salt it's usually smaller, and in an alloy it also counts how the atoms share the space.", "Our own script averages the atoms' charges, and gives any maximum of the density on a bond between two like atoms of a non-metal or metalloid to those atoms.", "Electrons between the atoms, as in an electride, count as an atom's unless the density has a maximum there."], "values": {"mean_charges_e": {"Y": 1.61, "Zn": -0.22, "Ga": -1.35, "Al": 1.3}, "mean_basin_volumes_Å3": {"Y": 16.9, "Zn": 16.9, "Ga": 23.6, "Al": 10.8}}, "structure": {"cell": {"a": 4.107, "c": 10.885}, "sites": [["Y", "2a", 0, 0, 0], ["Zn", "2c", 0, 0.5, 0.25], ["Ga", "4e", 0, 0, 0.3891], ["Al", "2d", 0, 0.5, 0.75]], "relaxed_in": "r²SCAN", "starting_structure": "a calculated one from the Alexandria database"}, "ground_state": {"method": "r²SCAN", "program": "our DFT code", "energy_above_hull_meV_per_atom": 16, "magnetic_order": "none"}, "run_times": {"this_property": ["Our DFT code, r²SCAN single point with Bader charges (5 atoms, 972 k-points): 18 s on 4 vCPUs (AMD EPYC)."]}}